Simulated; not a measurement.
{"formula": "Ti2O", "space_group": "P-3m1", "property": "relaxed structure and formation energy", "method": {"name": "r²SCAN", "program": "dft", "known_error": "On oxides and halides in our tests, it missed measured formation enthalpies by 0.07 eV per atom and volumes by 1% on average. Its competing phases and elements may have used one too. Put on one zero, their energies agreed within 0.13 meV per atom in nine of ten, but about one magnetic run in fifty ended in another state."}, "notes": ["A learned potential took the relaxation's first steps, and DFT finished it. No distortion of lower symmetry was looked for, except any that an order of spins or orbitals brings, so the crystal may be unstable against one.", "The hull is built from a list of measured and predicted phases of these elements, in the same method. Most of those were relaxed by a learned potential and then loosely by DFT, which in a few left the potential's cell as it was.", "In our tests the cohesive energies of 22 transition metals missed by 0.4 eV per atom on average, and a compound carries its elements' errors in proportion.", "The states at the Fermi level are averaged over about 0.1 eV.", "The formation energy is relative to ω-Ti (lower in r²SCAN than its usual form) and O₂ molecules.", "A real form can lie above another if it is made at high pressure or temperature. DFT can also misrank two forms, as r²SCAN puts rutile above anatase, and hcp Co above bcc."], "values": {"formation_energy_eV_per_atom": -1.98, "energy_above_hull_meV_per_atom": 6, "cohesive_energy_eV_per_atom": 6.05, "band_gap_eV": 0.0, "states_at_fermi_level_per_eV_per_atom": 0.31, "unenhanced_sommerfeld_coefficient_mJ_per_K2_per_mol_of_atoms": 0.73, "density_g_per_cm3": 5.11, "volume_Å3_per_atom": 12.1, "magnetic_order": "none", "dimensions_of_bonding": 3, "is_polar": false, "nearest_neighbours_Å": {"Ti–O": 2.14}, "neighbours": {"Ti": "3 O at 2.14 Å and 12 Ti (3 at 2.80, 6 at 2.95 and 3 at 3.10 Å)", "O": "6 Ti at 2.14 Å [OTi₆ octahedron]"}, "lowest_mixture_of_other_formulas": [{"formula": "Ti3O", "space_group": "Cmmm", "share_of_atoms": 0.667, "formation_energy_eV_per_atom": -1.531, "structure_is_from": "our own calculations"}, {"formula": "TiO", "space_group": "P-62m", "share_of_atoms": 0.333, "formation_energy_eV_per_atom": -2.804, "structure_is_from": "the Materials Project"}], "energy_above_that_mixture_meV_per_atom": -25}, "measured": ["Measured: density 5 g/cm³ (hexagonal, X-ray density)."], "structure": {"cell": {"a": 2.952, "c": 4.813}, "sites": [["Ti", "2d", "1/3", "2/3", 0.2688], ["O", "1a", 0, 0, 0]], "relaxed_in": "r²SCAN", "before_relaxation": {"source": "a calculated one from the Materials Project", "space_group": "P-3m1", "cell": {"a": 2.954, "c": 4.822}, "sites": [["Ti", "2d", "1/3", "2/3", 0.2699], ["O", "1a", 0, 0, 0]]}}, "notes_on_the_results": {"notes": ["The crystal lies 6 meV per atom above another structure of this formula, one built by analogy with a form of Ti₆O₂N, in space group Pnnm. That structure has a formation energy of −1.986 eV per atom and 12.1 Å³ per atom, and is listed with 18 atoms in its primitive cell. On its own mesh of k-points, that structure's gap is zero in r²SCAN.", "The Ti₃O in the mixture lies 6 meV per atom below a measured form, which is in space group P-31c (COD 1529954).", "The relaxed crystal is itself among the listed phases, one from the Materials Project, and the Materials Project or the COD lists a sample in its space group.", "No lower state came from starting with parallel spins."]}, "run_times": {"relaxation_and_ground_state": ["r²SCAN single point, 4 runs (3 atoms): from 3 s (1,125 k-points, spin-polarised, light settings) to 9 s (320 k-points, spin-polarised) on 4 vCPUs, summing to 22 s.", "r²SCAN relaxation (3 atoms, 1,352 k-points, 6 steps): 9 s on 4 vCPUs (Intel Xeon).", "r²SCAN relaxation (3 atoms, 6,776 k-points, 6 steps): 7 s on 16 vCPUs (AMD EPYC).", "r²SCAN single point with band energies (3 atoms, 1,352 k-points, bands at 666 k-points): 7 s on 4 vCPUs (AMD EPYC).", "Together these used 4.4 vCPU-minutes."]}}